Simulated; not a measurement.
{"formula": "Sr3PbBr6Cl2", "space_group": "C2/m", "property": "spin–orbit splittings at the band edges", "method": {"name": "r²SCAN with spin–orbit coupling", "program": "dft", "known_error": "In our tests on 11 semiconductors with no atom heavier than tellurium, r²SCAN's split-off energies were typically 5% under the measured ones (in Carrier and Wei, arXiv:cond-mat/0403409), while its gaps are usually too narrow, and its spin splittings have had only one test against measurement (Sakano et al., arXiv:1205.3005)."}, "notes": ["The bands, and so the gap, were made self-consistent with spin–orbit coupling, with no atom moved.", "The crystal has an inversion, which with time reversal keeps every level twofold, so no band's spins are split.", "The ground state's gap with the coupling is from another run, whose band edges were sought in another way.", "Coordinates of k are in the reciprocal axes of the conventional cell.", "The remaining notes are on the crystal's structure and ground state.", "Without spin–orbit coupling, the gap in r²SCAN+rVV10 of a halide of Tl or Pb is typically about 10% too narrow.", "With spin–orbit coupling a gap in r²SCAN+rVV10 is usually too narrow, so it needn't be nearer the real one than the gap without."], "structure": {"cell": {"a": 15.092, "b": 8.866, "c": 6.349, "beta": 94.26}, "sites": [["Sr", "2a", 0, 0, 0], ["Sr", "4f", 0.25, 0.25, 0.5], ["Pb", "2d", 0, 0.5, 0.5], ["Br", "4i", 0.3406, 0, 0.7586], ["Br", "8j", 0.0895, 0.25, 0.7611], ["Cl", "4i", 0.1662, 0, 0.2651]], "relaxed_in": "r²SCAN+rVV10", "starting_structure": "a calculated one from the Alexandria database"}, "values": {"r²SCAN_gap_without_the_coupling_eV": 4.23, "r²SCAN_gap_with_the_coupling_eV": 3.49, "valence_top_at": "near k = (1.01, 0, −0.49)", "conduction_bottom_at": "zone-boundary point k = (0, 0, 0.5)", "valence_spin_splitting_meV": 0, "valence_spin_splitting_coefficient_α_eV_Å": 0, "conduction_spin_splitting_meV": 0, "conduction_spin_splitting_coefficient_α_eV_Å": 0}, "ground_state": {"method": "r²SCAN+rVV10", "program": "dft", "energy_above_hull_meV_per_atom": 86, "magnetic_order": "none"}, "notes_on_the_results": {"notes": ["Without the coupling, the conduction edge at the zone-boundary point k = (0, 0, 0.5) has three levels within 516 meV. With it, the second pair of levels there lies 1.25 eV higher than the first, and the third 1.58 eV higher. The closest fit to one threefold level has a split-off energy of 1.34 eV. That doesn't count as a value, since levels so far apart may be unrelated, and fit by chance.", "Without the coupling, the valence edge isn't a threefold level that lies clear of the other bands, so it gets no split-off energy."]}, "run_times": {"this_property": ["r²SCAN single point, 2 runs (12 atoms): 9 s (24 k-points) and 21 s (90 k-points) on 4 vCPUs (Intel Xeon).", "r²SCAN single point with band energies (12 atoms, 24 k-points, bands at 65 k-points): 15 s on 16 vCPUs (Intel Xeon).", "r²SCAN single point with band energies, 2 runs (12 atoms, 24 k-points): 14 s (bands at 15 k-points) and 22 s (bands at 31 k-points) on 4 vCPUs (Intel Xeon).", "r²SCAN+SOC single point with band energies (12 atoms, 24 k-points, with a search for the band edges over many further k-points): 16 s on 16 vCPUs (AMD EPYC).", "Together these used 13 vCPU-minutes."]}}